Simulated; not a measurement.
{"formula": "Ag2MnSnS4", "space_group": "Pmn2_1", "property": "piezoelectric response", "method": {"name": "r²SCAN, from the Berry phases and stresses of strained cells, the Born charges and the vibrations at Γ, at 0 K, with those charges from Berry phases, and with the electronic permittivity in PBEsol+U (U = 3.9 eV on Mn), in its magnetic order and averaged over that order's domains", "program": "dft", "known_error": "In our tests of r²SCAN on three crystals like wurtzite, d₃₃ was 2 to 20% from the measured one, and a soft crystal's coefficients, or those whose electrons' and atoms' parts largely cancel, can be much further off; none of those tests was on a magnet."}, "notes": ["The coefficients are the independent ones of one structural domain, in Voigt's notation, with x along a and y in the plane of a and b. e is for a held strain, and d for a free crystal. Both change sign in the inverted crystal.", "The values leave out spin–orbit coupling.", "The remaining notes are on the crystal's structure and ground state.", "r²SCAN can choose the wrong magnetic order, or give one to a crystal that really has none."], "caution": "Some of these results are doubtful; see the notes after them.", "structure": {"cell": {"a": 7.896, "b": 7.143, "c": 6.694}, "sites": [["Ag", "4b", 0.253, 0.1725, 0], ["Mn", "2a", 0, 0.6576, 0.0176], ["Sn", "2a", 0, 0.3362, 0.5139], ["S", "2a", 0, 0.3465, 0.1531], ["S", "2a", 0, 0.6459, 0.6568], ["S", "4b", 0.2495, 0.8321, 0.1222]], "relaxed_in": "r²SCAN", "starting_structure": "a calculated one from the Materials Project"}, "values": {"largest_longitudinal_e_C_per_m2": 0.37, "largest_longitudinal_d_pC_per_N": 8.3, "largest_shear_d_pC_per_N": 16.7, "size_of_hydrostatic_d_pC_per_N": 1.0, "largest_longitudinal_g_mV_m_per_N": 86.0, "largest_thickness_coupling_k2_percent": 1.5, "largest_shear_thickness_coupling_k2_percent": 4.1, "largest_clamped_film_e31f_C_per_m2": 0.39, "largest_harvesting_figure_GPa": 1.7, "e_C_per_m2": {"e15": 0.14, "e24": 0.2, "e31": 0.19, "e32": 0.2, "e33": -0.36}, "d_pC_per_N": {"d15": 11.9, "d24": 16.7, "d31": 3.5, "d32": 5.8, "d33": -8.3}, "elastic_constants_GPa": {"C11": 76.5, "C12": 43.9, "C13": 40.0, "C22": 75.4, "C23": 47.4, "C33": 94.3, "C44": 12.0, "C55": 11.7, "C66": 11.2}}, "ground_state": {"method": "r²SCAN", "program": "dft", "energy_above_hull_meV_per_atom": 5, "magnetic_order": "antiferromagnetic"}, "notes_on_the_results": {"notes": ["Perturbation theory here doesn't take r²SCAN with spin, so the electronic permittivity, on which k² and g rest in part, is PBEsol+U's. HSE06 gave no electronic permittivity. One of its runs stopped before its end. So PBEsol stood in for HSE06, with a U of 3.9 eV on Mn. In our tests PBEsol+U's value was 8 to 34% above HSE06's in seven magnets, and 81% in one with a narrow gap, so it doesn't compare well with another crystal's in HSE06.", "The longitudinal e is largest in size along c, at −0.37 C/m². Of that, +0.58 comes from the electrons with the atoms held, and −0.95 from the atoms' shifts.", "A plate's most nearly longitudinal thickness vibration has a coupling k² of up to 1.5%, with the plate's normal along c. Along it, the static permittivity with the cell held is 10.3, and the stiffness against stretching is 94 GPa. A shear thickness vibration's k² is up to 4.1%, with the normal along (x, y, z) = (0.00, 0.52, 0.85). Its motion is along (x, y, z) = (0.00, 0.91, −0.42), with an e of 0.25 C/m² in size and a stiffness at zero field of 16.6 GPa. The static permittivity along that normal is 10.1.", "In a film that its substrate holds in the plane, the transverse coefficient e₃₁,f, which is the charge on its faces for a stretch in the plane, is up to 0.39 C/m² in size, with the film's normal along (x, y, z) = (0.00, 0.91, 0.42). With that normal, e₃₁,f is −0.39 C/m² for a stretch along (x, y, z) = (0.00, −0.42, 0.91), against −0.02 for one across that. Of the −0.39, +0.61 comes from the electrons with the atoms held, and −1.00 from the atoms' shifts. The harvesting figure e₃₁,f²/ε is up to 1.7 GPa, with the normal along (x, y, z) = (0.00, 0.91, 0.42), where the film's relative permittivity is 9.8.", "In size, the largest longitudinal d is 8.3 pC/N, along c. The largest voltage coefficient g of a plate with electrodes on its faces, which is d over the free crystal's permittivity, both along its normal, is 86.0 mV m/N, along c. The largest shear coefficient of any cut is 16.7 pC/N in size, with the field along b, and the shear in a plane that contains the field. The hydrostatic coefficient, which is the polarisation that an equal pressure on all sides gives, is 1.0 pC/N in size. For a field along the polar axis, in whichever sense gives the larger result, the least of the three principal strain coefficients is −5.8 pC/N.", "For comparison, the crystal was relaxed again and calculated wholly in PBEsol, with a U of 3.9 eV on Mn. Its volume there is 2.2% smaller. Its gap on the k-mesh is then 0.52 eV. That gives a largest longitudinal e of 0.36 C/m² and d of 8.0 pC/N. That relaxation, and any run in PBEsol with phonons or Berry phases, count in this record's times, but not in its values.", "The remaining notes are on the crystal's structure and ground state.", "The crystal lies 5 meV per atom above another structure of this formula, one built by analogy with a form of Ag₂ZnSnS₄, in space group I-4.", "Without a U, the gap in r²SCAN of a compound with moments on an open d shell can be several times too narrow."]}, "run_times": {"this_property": ["r²SCAN finite-difference Γ-point phonons with their ground state (32 atoms, 32 k-points, spin-polarised): 32 min on 16 vCPUs (Intel Xeon).", "r²SCAN single point with Berry-phase polarisation, 58 runs (32 atoms, spin-polarised): from 55 s (80 k-points) to 7.0 min (96 k-points) on 16 vCPUs, summing to 3.6 h.", "HSE06 single point (32 atoms, 16 k-points, spin-polarised): 4.8 min on 16 vCPUs (Intel Xeon).", "HSE06 DFPT permittivity and Born charges with their ground state, unfinished (32 atoms, 16 k-points, spin-polarised): 10 h on 32 vCPUs (Intel Xeon).", "PBEsol+U single point (32 atoms, 16 k-points, spin-polarised): 81 s on 4 vCPUs (Intel Xeon).", "PBEsol+U single point, 3 runs (32 atoms, spin-polarised): from 31 s (54 k-points) to 57 s (64 k-points) on 16 vCPUs, summing to 2.2 min.", "PBEsol+U single point with band energies, 6 runs (32 atoms, 54 k-points, spin-polarised): from 41 s (bands at 10 k-points) to 6.5 min (bands at 88 k-points) on 16 vCPUs (Intel Xeon), summing to 15 min.", "PBEsol+U DFPT permittivity and Born charges with their ground state (32 atoms, 54 k-points, further k-points of its own for the field's response, spin-polarised): 18 min on 16 vCPUs (Intel Xeon).", "PBEsol+U relaxation (32 atoms, 32 k-points, spin-polarised, 6 steps): 27 s on 16 vCPUs (AMD EPYC).", "PBEsol+U DFPT Γ-point phonons, permittivity and Born charges with their ground state (32 atoms, 54 k-points, further k-points of its own for the field's response, spin-polarised): 47 min on 16 vCPUs (Intel Xeon).", "PBEsol+U single point with Berry-phase polarisation, 9 runs (32 atoms, 175 k-points, spin-polarised): 86 s to 4.0 min each on 16 vCPUs, summing to 23 min.", "Together these used 416 vCPU-hours."]}}